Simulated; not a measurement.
{"series": "Permittivity and gap: perovskite SrTiO₃ with n times 1 Y for Ti and 1 Ta for Ti, in the lowest arrangement found, stress-free", "what_changes": "the share", "about": "These values are gathered from the members' own records, and the series may have further members that aren't given here. A pair of members is compared in the methods that have both. The methods disagree on it if two put it in opposite orders, each by more than any stated margin, and it's otherwise too close to tell if one is within that margin. Signs are counted likewise. A percentage is null where the mean size is within the margin. Agreement between methods doesn't show that they're right.", "quantities": [{"quantity": "1000 over the mean static permittivity", "methods_and_checks": [{"for": ["n = 0"], "about": "DFT in VASP at 0 K, in small ordered cells, from structures that the learned potential PET-MAD proposed. Each functional has its own relaxations. A ferroelectric cell's permittivity is that of one frozen domain. So a dopant or strain that makes it more polar can lower it here, and yet raise it at room temperature, by bringing the Curie point nearer. No such permittivity has a check against measurements. Of the checks against measurements that bear on such cells, r²SCAN+rVV10 passed 2 and missed 2, as the members' records say. Undoped SrTiO₃ is slightly ferroelectric here in r²SCAN+rVV10 and PBEsol, but not in the LDA, so a change that undoes this can raise its permittivity. The real crystal isn't polar even when cold, because of its ions' quantum motion, which is left out here."}, {"for": ["n = 1 in 8 formula units, Sr₈Ti₆YTaO₂₄", "n = 1 in 4 formula units, Sr₄Ti₂YTaO₁₂"], "about": "DFT in VASP at 0 K, in small ordered cells, from structures that the learned potential PET-MAD proposed. Each functional has its own relaxations. A ferroelectric cell's permittivity is that of one frozen domain. So a dopant or strain that makes it more polar can lower it here, and yet raise it at room temperature, by bringing the Curie point nearer. No such permittivity has a check against measurements. Of the checks against measurements that bear on such cells, r²SCAN+rVV10 passed 2 and missed 3, as the members' records say. It missed the check of changes with doping and alloying. A doped cell is one arrangement in one shape of cell, either of which can decide the sign of a change. Undoped SrTiO₃ is slightly ferroelectric here in r²SCAN+rVV10 and PBEsol, but not in the LDA, so a change that undoes this can raise its permittivity. The real crystal isn't polar even when cold, because of its ions' quantum motion, which is left out here."}], "members": [{"member": "n = 0", "note": "By formal charges, its ions' shifts give a polarisation in µC/cm² of 8.6 in r²SCAN+rVV10, 13.5 in PBEsol and 0 in the LDA. Its own record lists a doubt.", "r²SCAN+rVV10": 1.5, "PBEsol": 3.1, "LDA": 1.5}, {"member": "n = 1 in 8 formula units, Sr₈Ti₆YTaO₂₄", "note": "As the cell repeats, its added Ta and Y atoms form endless rows of sites under 4 Å apart. By formal charges, its ions' shifts give a polarisation in µC/cm² of 21.3 in r²SCAN+rVV10, 23.9 in PBEsol and 20.7 in the LDA. Its own record lists a doubt.", "r²SCAN+rVV10": 14.7, "PBEsol": 17.0, "LDA": 14.6}, {"member": "n = 1 in 4 formula units, Sr₄Ti₂YTaO₁₂", "note": "As the cell repeats, its added Y and Ta atoms form endless sheets of sites under 4 Å apart. By formal charges, its ions' shifts give a polarisation in µC/cm² of 18.5 in r²SCAN+rVV10, 21 in PBEsol and 18.5 in the LDA. Its own record lists a doubt.", "r²SCAN+rVV10": 19.8, "PBEsol": 20.9, "LDA": 19.2}], "agreement": {"margin": 0.4, "all methods": {"on_each_member's_sign": {"agree": 3, "disagree": 0}, "on_each_pair's_order": {"agree": 3, "disagree": 0}}, "PBEsol against r²SCAN+rVV10": {"on_each_member's_sign": {"agree": 3, "disagree": 0}, "on_each_pair's_order": {"agree": 3, "disagree": 0}, "mean_difference": 1.67, "mean_absolute_difference_as_percent_of_the_mean_size": 13.9, "mean_absolute_difference_in_changes_between_members_as_percent_of_their_mean_size": 6.6}, "LDA against r²SCAN+rVV10": {"on_each_member's_sign": {"agree": 3, "disagree": 0}, "on_each_pair's_order": {"agree": 3, "disagree": 0}, "mean_difference": -0.233, "mean_absolute_difference_as_percent_of_the_mean_size": 1.9, "mean_absolute_difference_in_changes_between_members_as_percent_of_their_mean_size": 3.3}}}, {"quantity": "the permittivity between fields of ±1 MV/cm along the most polarisable axis", "methods_and_checks": [{"for": ["n = 0"], "about": "DFT in VASP at 0 K, in small ordered cells, from structures that the learned potential PET-MAD proposed. Each functional has its own relaxations. Of the checks against measurements that bear on such cells, r²SCAN+rVV10 passed none and missed 1, as the members' records say."}, {"for": ["n = 1 in 8 formula units, Sr₈Ti₆YTaO₂₄", "n = 1 in 4 formula units, Sr₄Ti₂YTaO₁₂"], "about": "DFT in VASP at 0 K, in small ordered cells, from structures that the learned potential PET-MAD proposed. Each functional has its own relaxations. Of the checks against measurements that bear on such cells, r²SCAN+rVV10 passed none and missed 1, as the members' records say. A doped cell is one arrangement in one shape of cell, either of which can decide the sign of a change."}], "members": [{"member": "n = 0", "note": "The field switches it in r²SCAN+rVV10 and PBEsol. Its own record lists a doubt.", "r²SCAN+rVV10": 239.0, "PBEsol": 267.0, "LDA": 195.0}, {"member": "n = 1 in 8 formula units, Sr₈Ti₆YTaO₂₄", "note": "As the cell repeats, its added Ta and Y atoms form endless rows of sites under 4 Å apart. The field switches it in every functional. Its own record lists a doubt.", "r²SCAN+rVV10": 218.0, "PBEsol": 235.0, "LDA": 222.0}, {"member": "n = 1 in 4 formula units, Sr₄Ti₂YTaO₁₂", "note": "As the cell repeats, its added Y and Ta atoms form endless sheets of sites under 4 Å apart. Its own record lists a doubt.", "r²SCAN+rVV10": 109.0, "PBEsol": 110.0, "LDA": 92.9}], "agreement": {"margin": 6.5, "all methods": {"on_each_member's_sign": {"agree": 3, "disagree": 0}, "on_each_pair's_order": {"agree": 2, "disagree": 1}}, "PBEsol against r²SCAN+rVV10": {"on_each_member's_sign": {"agree": 3, "disagree": 0}, "on_each_pair's_order": {"agree": 3, "disagree": 0}, "mean_difference": 15.3, "mean_absolute_difference_as_percent_of_the_mean_size": 8.1, "mean_absolute_difference_in_changes_between_members_as_percent_of_their_mean_size": 20.8}, "LDA against r²SCAN+rVV10": {"on_each_member's_sign": {"agree": 3, "disagree": 0}, "on_each_pair's_order": {"agree": 2, "disagree": 1}, "mean_difference": -18.7, "mean_absolute_difference_as_percent_of_the_mean_size": 11.3, "mean_absolute_difference_in_changes_between_members_as_percent_of_their_mean_size": 36.9}}}, {"quantity": "the gap, in eV", "methods_and_checks": [{"for": ["n = 0"], "about": "DFT in VASP at 0 K, in small ordered cells, from structures that the learned potential PET-MAD proposed. Each functional has its own relaxations, but for the hybrids and any G₀W₀, which are on the r²SCAN+rVV10 structures. Of the checks against measurements that bear on such cells, HSE06 passed 1 and missed none, as the members' records say."}, {"for": ["n = 1 in 8 formula units, Sr₈Ti₆YTaO₂₄", "n = 1 in 4 formula units, Sr₄Ti₂YTaO₁₂"], "about": "DFT in VASP at 0 K, in small ordered cells, from structures that the learned potential PET-MAD proposed. Each functional has its own relaxations, but for the hybrids and any G₀W₀, which are on the r²SCAN+rVV10 structures. Of the checks against measurements that bear on such cells, HSE06 passed 1 and missed none, as the members' records say. A doped cell is one arrangement in one shape of cell, either of which can decide the sign of a change."}], "members": [{"member": "n = 0", "note": "Its own record lists a doubt.", "r²SCAN+rVV10": 2.38, "PBEsol": 2.12, "LDA": 1.98, "HSE06": 3.49, "dielectric-dependent hybrid": 3.42}, {"member": "n = 1 in 8 formula units, Sr₈Ti₆YTaO₂₄", "note": "As the cell repeats, its added Ta and Y atoms form endless rows of sites under 4 Å apart. Its own record lists a doubt.", "r²SCAN+rVV10": 2.51, "PBEsol": 2.19, "LDA": 2.1, "HSE06": 3.64, "dielectric-dependent hybrid": 3.8}, {"member": "n = 1 in 4 formula units, Sr₄Ti₂YTaO₁₂", "note": "As the cell repeats, its added Y and Ta atoms form endless sheets of sites under 4 Å apart. Its own record lists a doubt.", "r²SCAN+rVV10": 3.14, "PBEsol": 2.81, "LDA": 2.61, "HSE06": 4.31, "dielectric-dependent hybrid": 4.6}], "agreement": {"margin": 0.02, "all methods": {"on_each_member's_sign": {"agree": 3, "disagree": 0}, "on_each_pair's_order": {"agree": 3, "disagree": 0}}, "PBEsol against r²SCAN+rVV10": {"on_each_member's_sign": {"agree": 3, "disagree": 0}, "on_each_pair's_order": {"agree": 3, "disagree": 0}, "mean_difference": -0.303, "mean_absolute_difference_as_percent_of_the_mean_size": 11.3, "mean_absolute_difference_in_changes_between_members_as_percent_of_their_mean_size": 9.2}, "LDA against r²SCAN+rVV10": {"on_each_member's_sign": {"agree": 3, "disagree": 0}, "on_each_pair's_order": {"agree": 3, "disagree": 0}, "mean_difference": -0.447, "mean_absolute_difference_as_percent_of_the_mean_size": 16.7, "mean_absolute_difference_in_changes_between_members_as_percent_of_their_mean_size": 17.1}, "HSE06 against r²SCAN+rVV10": {"on_each_member's_sign": {"agree": 3, "disagree": 0}, "on_each_pair's_order": {"agree": 3, "disagree": 0}, "mean_difference": 1.14, "mean_absolute_difference_as_percent_of_the_mean_size": 42.5, "mean_absolute_difference_in_changes_between_members_as_percent_of_their_mean_size": 7.9}, "dielectric-dependent hybrid against r²SCAN+rVV10": {"on_each_member's_sign": {"agree": 3, "disagree": 0}, "on_each_pair's_order": {"agree": 3, "disagree": 0}, "mean_difference": 1.26, "mean_absolute_difference_as_percent_of_the_mean_size": 47.2, "mean_absolute_difference_in_changes_between_members_as_percent_of_their_mean_size": 55.3}}}]}